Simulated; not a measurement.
{"material": "amorphous Ba₀.₈La₀.₂O₁.₁ on 4H-SiC", "family": "amorphous insulators on GaN and silicon carbide", "design": {"channel": "4H-SiC", "host": "Ba", "guest": "La", "share": 0.2, "nitrogen": 0}, "what": "one cell of amorphous Ba₀.₈La₀.₂O₁.₁", "formula": "Ba32La8O44", "method": "Quenched from the melt with the learned potential PET-MAD, which also gave the vibrations, and relaxed with its cell in r²SCAN (our DFT code). The gap with vibrations is from one snapshot, so its difference from the gap at rest is noisy. A gap is at Γ. It passes over one filled level for every 20 anions, and up to as many empty ones that are spread over fewer than ten atoms. Our DFT code is version 0.2.0, and VASP is version 6.6.1, in our patched build r10. PET-MAD gives forces in two ways, as the gradient of its energy and by a quicker direct prediction, which needn't agree with it. This cell was quenched with the gradient, and the glasses in the method's own check against measurements with the direct forces. The optical permittivity is from r²SCAN in VASP.", "check_against_measurements": {"summary": "Barriers for holes were compared with 18 photoemission values from three groups, mostly of simple oxides on GaN. A change of insulator within one group's values was 0.63 eV off, against 1.03 eV for predicting no change, but among the metal oxides alone it was hardly better than predicting no change. Barriers for electrons failed the same check (1.6 eV off, no better than no change), and oxynitrides, the interface's own dipole and the other properties are unchecked.", "properties": {"barrier for holes": {"bar": "missed, with an error in a change of 0.63 eV, where 0.5 was allowed and predicting no change gives 1.03", "least_change_taken_as_resolved": "0.65 eV"}}, "failed": {"barrier for electrons": "an error in a change of 1.63 eV, against a bar of 0.50 and 1.60 for predicting no change"}}, "known_limit": "Against 12 measured cases on GaN and SiC, ten of this method's conduction edges were within about 0.8 eV, as often high as low. MgO's was about 3 eV too low, and that of an oxide of Al and Ti 1.5 eV too high. So a change in the barrier for electrons between insulators was no better than predicting none.", "caveats": ["By our own rule, a cell is partly crystallised if its cations' strongest Bragg peak is over half a perfect crystal's. Glassy ones have 0.15 to 0.4 of it, and some lie between.", "The hybrid's gaps of these glasses can miss those of real films by about 2 eV either way. Silica's is 9.9 eV against a measured 8.9 (Afanas'ev and Stesmans, 2000), and MgO's barriers on GaN are 2.3 eV for holes and 0.1 for electrons, against a measured 1.2 and 2.8 (Supardan and colleagues, 2019)."], "quench_ps": 13.8, "partly_crystallised": false, "density_g_cm3": 5.658, "optical_permittivity_zz": 3.827, "gap_ev": {"r2scan": 3.155, "hse06": 4.031, "dielectric_dependent_pbe0": 4.85, "dielectric_dependent_pbe0_with_vibrations": 4.458}, "cations": {"Ba": {"anions_around": 5.125, "median_bond_angstrom": 2.687}, "La": {"anions_around": 5.375, "median_bond_angstrom": 2.412}}, "largest_force_left_ev_angstrom": 0.056, "structure_from_learned_potential": {"lattice_angstrom": [[12.255, 0.0, 0.0], [0.0, 12.255, 0.0], [0.0, 0.0, 12.255]], "sites_fractional": [["Ba", 0.7347, 0.8152, 0.7776], ["O", 0.8851, 0.3204, 0.5103], ["Ba", 0.0915, 0.7607, 0.3113], ["Ba", 0.329, 0.6514, 0.5132], ["O", 0.6915, 0.1064, 0.2919], ["Ba", 0.996, 0.7353, 0.939], ["Ba", 0.0164, 0.9364, 0.5005], ["O", 0.2644, 0.795, 0.9531], ["O", 0.8009, 0.6848, 0.9651], ["Ba", 0.8539, 0.635, 0.1947], ["Ba", 0.3614, 0.0617, 0.1574], ["O", 0.9447, 0.8479, 0.7427], ["Ba", 0.5363, 0.2243, 0.3933], ["La", 0.5891, 0.9202, 0.3099], ["O", 0.7243, 0.7988, 0.2418], ["O", 0.1659, 0.1356, 0.1066], ["O", 0.2521, 0.9017, 0.2239], ["O", 0.4156, 0.1748, 0.5624], ["La", 0.9971, 0.2902, 0.6624], ["Ba", 0.232, 0.2121, 0.9203], ["O", 0.0627, 0.3461, 0.9288], ["Ba", 0.3136, 0.9381, 0.4262], ["La", 0.5444, 0.0326, 0.6072], ["La", 0.9671, 0.0281, 0.7969], ["O", 0.9925, 0.105, 0.6204], ["Ba", 0.2321, 0.1104, 0.6299], ["Ba", 0.7127, 0.4251, 0.5503], ["O", 0.7458, 0.2732, 0.0091], ["La", 0.0847, 0.1508, 0.2786], ["O", 0.0497, 0.6742, 0.1323], ["La", 0.3664, 0.6475, 0.92], ["Ba", 0.9727, 0.6588, 0.6336], ["O", 0.3089, 0.6076, 0.7356], ["O", 0.655, 0.2093, 0.583], ["Ba", 0.5411, 0.5469, 0.3012], ["Ba", 0.8398, 0.9863, 0.1772], ["O", 0.4996, 0.3483, 0.2206], ["Ba", 0.1287, 0.9417, 0.0543], ["O", 0.467, 0.764, 0.3594], ["O", 0.6681, 0.9365, 0.495], ["O", 0.151, 0.022, 0.8335], ["O", 0.0621, 0.467, 0.6093], ["O", 0.4729, 0.472, 0.5027], ["O", 0.7318, 0.508, 0.3549], ["O", 0.9179, 0.1883, 0.195], ["Ba", 0.1088, 0.4644, 0.1033], ["Ba", 0.7781, 0.3345, 0.2245], ["Ba", 0.3064, 0.3878, 0.3466], ["O", 0.2046, 0.2962, 0.7181], ["O", 0.2865, 0.4693, 0.9515], ["O", 0.2567, 0.5815, 0.3346], ["La", 0.9335, 0.2265, 0.0047], ["La", 0.1638, 0.4722, 0.7922], ["O", 0.4787, 0.6052, 0.082], ["O", 0.897, 0.449, 0.1065], ["Ba", 0.679, 0.219, 0.8052], ["O", 0.4546, 0.0533, 0.3339], ["O", 0.8873, 0.2202, 0.8043], ["Ba", 0.623, 0.753, 0.0527], ["O", 0.5433, 0.946, 0.1078], ["O", 0.0108, 0.5745, 0.8301], ["Ba", 0.4564, 0.9571, 0.8843], ["O", 0.1711, 0.8017, 0.5352], ["O", 0.3819, 0.9496, 0.6737], ["O", 0.4413, 0.1728, 0.9683], ["O", 0.6252, 0.0078, 0.776], ["Ba", 0.7403, 0.7274, 0.4499], ["Ba", 0.5512, 0.5984, 0.7129], ["O", 0.1622, 0.076, 0.4359], ["O", 0.5264, 0.7463, 0.8595], ["Ba", 0.6078, 0.1479, 0.0959], ["Ba", 0.8329, 0.4823, 0.912], ["Ba", 0.8051, 0.1231, 0.4757], ["Ba", 0.4207, 0.3471, 0.6638], ["Ba", 0.0005, 0.4644, 0.4113], ["O", 0.9336, 0.0263, 0.9853], ["O", 0.1226, 0.3417, 0.2923], ["O", 0.9937, 0.9613, 0.2949], ["Ba", 0.4794, 0.3956, 0.0114], ["O", 0.7438, 0.6422, 0.6456], ["O", 0.5823, 0.4173, 0.7935], ["Ba", 0.3382, 0.72, 0.1955], ["Ba", 0.2229, 0.8354, 0.7392], ["O", 0.9362, 0.6789, 0.4199]]}, "structure_after_r2scan": {"lattice_angstrom": [[12.631, -0.104, -0.044], [-0.104, 12.154, 0.154], [-0.044, 0.154, 11.874]], "sites_fractional": [["Ba", 0.7302, 0.8437, 0.7579], ["O", 0.8834, 0.3003, 0.4829], ["Ba", 0.1067, 0.7447, 0.3195], ["Ba", 0.3581, 0.6717, 0.5131], ["O", 0.6907, 0.084, 0.2577], ["Ba", 0.9773, 0.7566, 0.9445], ["Ba", 0.9838, 0.9126, 0.5055], ["O", 0.2865, 0.7799, 0.9616], ["O", 0.7945, 0.6839, 0.9608], ["Ba", 0.8387, 0.6353, 0.1939], ["Ba", 0.3757, 0.1172, 0.1941], ["O", 0.9407, 0.8589, 0.737], ["Ba", 0.49, 0.2358, 0.4375], ["La", 0.5833, 0.9181, 0.2998], ["O", 0.7303, 0.8158, 0.2358], ["O", 0.1852, 0.147, 0.1219], ["O", 0.2728, 0.913, 0.2254], ["O", 0.4375, 0.176, 0.6505], ["La", 0.9939, 0.2774, 0.6412], ["Ba", 0.236, 0.2268, 0.927], ["O", 0.0591, 0.3444, 0.9186], ["Ba", 0.2819, 0.9592, 0.422], ["La", 0.5284, 0.0106, 0.6162], ["La", 0.9904, 0.0293, 0.7958], ["O", 0.0294, 0.0921, 0.6049], ["Ba", 0.2429, 0.1166, 0.6347], ["Ba", 0.7212, 0.416, 0.5412], ["O", 0.7391, 0.2637, 0.9985], ["La", 0.0895, 0.1755, 0.2828], ["O", 0.0262, 0.684, 0.1385], ["La", 0.3751, 0.6302, 0.9072], ["Ba", 0.9567, 0.6568, 0.6391], ["O", 0.2923, 0.6086, 0.7251], ["O", 0.6567, 0.2114, 0.5558], ["Ba", 0.5321, 0.5338, 0.3031], ["Ba", 0.8673, 0.9809, 0.1867], ["O", 0.4519, 0.3393, 0.2423], ["Ba", 0.1473, 0.9503, 0.0686], ["O", 0.5067, 0.7432, 0.3643], ["O", 0.698, 0.9148, 0.5501], ["O", 0.1708, 0.0185, 0.8414], ["O", 0.0294, 0.4662, 0.6128], ["O", 0.476, 0.4803, 0.5204], ["O", 0.729, 0.4963, 0.3446], ["O", 0.9233, 0.189, 0.1866], ["Ba", 0.0834, 0.4815, 0.0873], ["Ba", 0.7686, 0.313, 0.2159], ["Ba", 0.2812, 0.401, 0.3556], ["O", 0.1889, 0.2991, 0.7038], ["O", 0.3132, 0.4365, 0.9131], ["O", 0.2697, 0.6134, 0.3376], ["La", 0.9219, 0.2301, 0.9909], ["La", 0.1495, 0.4738, 0.7805], ["O", 0.487, 0.5911, 0.0755], ["O", 0.8854, 0.4476, 0.0965], ["Ba", 0.669, 0.219, 0.7789], ["O", 0.4783, 0.0276, 0.4202], ["O", 0.884, 0.2015, 0.7837], ["Ba", 0.6204, 0.7467, 0.0392], ["O", 0.5138, 0.9203, 0.1174], ["O", 0.02, 0.5902, 0.8452], ["Ba", 0.4211, 0.9468, 0.8944], ["O", 0.1527, 0.8173, 0.5314], ["O", 0.3714, 0.9224, 0.6573], ["O", 0.4421, 0.1647, 0.9951], ["O", 0.6128, 0.0067, 0.8108], ["Ba", 0.7277, 0.7253, 0.4464], ["Ba", 0.5734, 0.5965, 0.7042], ["O", 0.2546, 0.1733, 0.3961], ["O", 0.5226, 0.7401, 0.8478], ["Ba", 0.6266, 0.086, 0.0361], ["Ba", 0.822, 0.491, 0.8983], ["Ba", 0.7841, 0.1087, 0.4602], ["Ba", 0.4042, 0.3725, 0.7025], ["Ba", 0.9711, 0.4701, 0.398], ["O", 0.9423, 0.023, 0.9853], ["O", 0.1028, 0.3743, 0.2797], ["O", 0.0333, 0.9825, 0.3095], ["Ba", 0.4937, 0.3779, 0.0217], ["O", 0.7569, 0.6212, 0.6434], ["O", 0.5897, 0.4179, 0.7997], ["Ba", 0.3637, 0.7428, 0.1837], ["Ba", 0.2104, 0.8172, 0.735], ["O", 0.9281, 0.6878, 0.4156]]}, "run_times": ["r²SCAN and HSE06 on the channel's crystal in our DFT code (8 atoms): 8 s on 16 vCPUs (Intel Xeon).", "melt and quench of the insulator on the channel with PET-MAD, 10 runs (264 atoms): 775 to 1,111 s each on 16 vCPUs (AMD EPYC).", "r²SCAN relaxation of the stack in our DFT code, 10 runs (360 atoms): 279 to 1,041 s each on 16 vCPUs (Intel Xeon).", "melt, quench and vibrations of the glass with PET-MAD, on its energy's gradient, 6 runs (84 atoms): 1,985 to 2,162 s each on 4 vCPUs (AMD EPYC).", "r²SCAN relaxation of the glass in our DFT code, 6 runs (84 atoms): 263 to 929 s each on 16 vCPUs (AMD EPYC, Intel Xeon).", "levels of the glass in our DFT code, once with HSE06 and twice with dielectric-dependent PBE0, 6 runs (84 atoms): 376 to 564 s each on 16 vCPUs (Intel Xeon)."]}